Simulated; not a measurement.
{"pair": "P–Mn", "atomic_numbers": [15, 25], "series": ["Short-range repulsion between P and another atom", "Short-range repulsion between Mn and another atom"], "about": "The energy of two neutral atoms as they're pushed together, over that of the separate atoms in the same method. It sets how an ion scatters and slows in plasma etching, sputtering and implantation. Each value is that of the lowest electronic state found with the nuclei at rest. A real collision can be too fast to stay in that state, and can eject electrons, and in a solid the neighbours change the last few eV.", "method": "All-electron calculations in PySCF, spin-unrestricted, with scalar relativity (spin-free X2C), Gaussian nuclei, density fitting and no spin–orbit coupling. The basis is Dyall's uncontracted all-electron triple-zeta one, to which we added even-tempered diffuse functions, and d and f functions in its gaps. It has no counterpoise correction. Of the functionals, r²SCAN is the main one, and only ωB97M-V has a term for dispersion.", "search": "At each distance r²SCAN searched the spins and the numbers of filled σ, π, δ and φ orbitals, in the like double-zeta basis, with real orbitals and the symmetry C2v. It moved one electron at a time, tried the neighbouring distances' configurations and orbitals, and tried opposite spins on the two atoms. The other methods ranked up to twelve of its configurations within 2 eV of its lowest, in that basis. Its own lowest few and each of theirs were then run in the triple-zeta basis, where each method gives its lowest. They all start from r²SCAN's orbitals, so they can miss a state that it puts higher or lacks, as where Hartree–Fock would part the two spins further, or slide into another of the same symmetry. No solution's stability was tested, so one may be a saddle point, and too high. For each free atom, up to eight within 2 eV were run in every method. A d-block atom was also run from every high-spin filling of its s and d orbitals, and of their hybrids. Under about 100 eV, Hartree–Fock then made a like search of its own for the pair, and gives the lower of its two results. MP2 and CCSD(T) weren't run on that search's states.", "correlated_methods": "CCSD(T) is unrestricted MP2 in the triple-zeta basis, plus the difference between CCSD(T) and MP2 in the double-zeta one, without its highest empty orbitals. For the pair it's the lowest over the configurations that are lowest in r²SCAN, ωB97M-V or MP2. A run with an amplitude over 0.6 has broken down, and isn't counted, for the pair or for an atom. CCSD(T) also needs the same Hartree–Fock determinant in both bases. So under 100 eV it isn't given where a jump in the difference between their MP2 correlation energies suggests otherwise, as at about 0.2% of points. MP2 and CCSD(T) correlate the outer 36 of the 40 electrons, and are given only at distances where a gap still lies between those and the rest. In MP2 tests of four heavy pairs that freeze shallow shells, that raised the repulsion by up to 4% at 20 to 110 eV, and by up to 16% at a few eV.", "formulas": "ZBL, Kr–C and Molière aren't calculations of this pair. They're the general screened Coulomb formulas that simulators of sputtering and implantation use, with the last two on Firsov's screening length, as in SDTrimSP's manual (Mutzke et al., report IPP 2019-02).", "numerical_checks": "A sample of 89 pairs was searched again, about twice as widely. Atoms with open d shells are the hardest to search, and there is one such atom in 39 of those pairs, and two in 14. Of the sample's 1845 distances, the second search was over 0.05 eV lower at 5 (at worst by 0.08 eV, for Mg–La at 2.2 Å, or 4% of its energy of 2.11 eV), and the first at 4 (at worst by 0.12 eV, for Br–Zr at 2 Å, or 7.1% of its energy of -1.67 eV). At 24 test geometries of 12 pairs, a much finer grid, exact integrals on the same density, and dropping fewer nearly dependent functions each moved r²SCAN's repulsion by at most 0.004 eV, and at most 0.7%.", "lab_check": "This sort of pair hasn't been checked against measurements, which we have only for pairs of noble gases. Pairs of noble gases missed our check against 26 curves of 14 pairs, which were fitted to the scattering of fast beams between 1954 and 1974, and mostly come from one review (Leonas, Sov. Phys. Usp. 15, 266 (1973)). At the middles of those curves, from 0.4 to 78 eV, r²SCAN's closest approach is off by a mean 5.4% (the mark was 5%, the signed mean is +3.7% and the worst 13%), CCSD(T)'s by 5.4% and the ZBL formula's by 9.7%. In its changes between pairs, of a mean 0.61 Å, r²SCAN is off by 21% (the mark was a third), with the right sign in 219 of the 222 over 0.1 Å.", "free_atoms_in_r²SCAN": {"P": {"spin": 3, "highest_filled_level_eV": -6.68}, "Mn": {"spin": 5, "highest_filled_level_eV": -4.55}}, "energies_eV": [{"distance_Å": 0.2, "r²SCAN": 7228.2, "LDA": 7212.7, "PBE0": 7225.5, "ωB97M-V": 7229.5, "Hartree–Fock": 7234.8, "MP2": 7227.3, "CCSD(T)": 7228.3, "ZBL": 7188.9, "Kr–C": 7361.0, "Molière": 7110.8}, {"distance_Å": 0.25, "r²SCAN": 4628.0, "LDA": 4613.4, "PBE0": 4626.1, "ωB97M-V": 4628.9, "Hartree–Fock": 4638.9, "MP2": 4629.2, "CCSD(T)": 4630.5, "ZBL": 4487.8, "Kr–C": 4659.5, "Molière": 4570.3}, {"distance_Å": 0.3, "r²SCAN": 3037.0, "LDA": 3025.4, "PBE0": 3035.2, "ωB97M-V": 3037.6, "Hartree–Fock": 3043.9, "MP2": 3036.6, "CCSD(T)": 3037.7, "ZBL": 2961.4, "Kr–C": 3119.4, "Molière": 3133.0}, {"distance_Å": 0.35, "r²SCAN": 2056.9, "LDA": 2047.2, "PBE0": 2055.5, "ωB97M-V": 2057.3, "Hartree–Fock": 2062.6, "MP2": 2055.9, "CCSD(T)": 2056.9, "ZBL": 2035.9, "Kr–C": 2172.3, "Molière": 2248.4}, {"distance_Å": 0.4, "r²SCAN": 1445.1, "LDA": 1436.2, "PBE0": 1444.2, "ωB97M-V": 1445.5, "Hartree–Fock": 1451.7, "MP2": 1444.5, "CCSD(T)": 1445.6, "ZBL": 1445.2, "Kr–C": 1558.3, "Molière": 1668.2}, {"distance_Å": 0.45, "r²SCAN": 1045.2, "LDA": 1036.7, "PBE0": 1044.7, "ωB97M-V": 1046.0, "Hartree–Fock": 1053.6, "MP2": 1045.6, "CCSD(T)": 1046.9, "ZBL": 1052.8, "Kr–C": 1144.4, "Molière": 1268.7}, {"distance_Å": 0.5, "r²SCAN": 773.0, "LDA": 765.1, "PBE0": 772.6, "ωB97M-V": 773.8, "Hartree–Fock": 782.0, "MP2": 773.4, "CCSD(T)": 774.9, "ZBL": 783.4, "Kr–C": 856.8, "Molière": 982.9}, {"distance_Å": 0.6, "r²SCAN": 452.1, "LDA": 445.7, "PBE0": 451.8, "ωB97M-V": 452.8, "Hartree–Fock": 460.4, "MP2": 452.1, "CCSD(T)": 453.8, "ZBL": 456.4, "Kr–C": 503.1, "Molière": 613.8}, {"distance_Å": 0.7, "r²SCAN": 276.6, "LDA": 271.7, "PBE0": 276.5, "ωB97M-V": 277.1, "Hartree–Fock": 283.9, "MP2": 276.5, "CCSD(T)": 278.0, "ZBL": 280.0, "Kr–C": 310.3, "Molière": 397.3}, {"distance_Å": 0.8, "r²SCAN": 165.5, "LDA": 161.1, "PBE0": 165.8, "ωB97M-V": 166.3, "Hartree–Fock": 172.9, "MP2": 165.1, "CCSD(T)": 167.0, "ZBL": 178.5, "Kr–C": 198.8, "Molière": 263.5}, {"distance_Å": 0.9, "r²SCAN": 98.46, "LDA": 94.07, "PBE0": 99.06, "ωB97M-V": 99.27, "Hartree–Fock": 105.9, "MP2": 96.88, "CCSD(T)": 99.68, "ZBL": 117.2, "Kr–C": 131.2, "Molière": 177.8}, {"distance_Å": 1.0, "r²SCAN": 60.02, "LDA": 55.99, "PBE0": 60.84, "ωB97M-V": 60.91, "Hartree–Fock": 67.36, "MP2": 57.3, "CCSD(T)": 61.36, "ZBL": 78.8, "Kr–C": 88.62, "Molière": 121.5}, {"distance_Å": 1.1, "r²SCAN": 37.84, "LDA": 34.52, "PBE0": 38.66, "ωB97M-V": 38.64, "Hartree–Fock": 44.01, "MP2": 34.62, "ZBL": 54.05, "Kr–C": 60.99, "Molière": 83.96}, {"distance_Å": 1.2, "r²SCAN": 24.02, "LDA": 21.16, "PBE0": 24.55, "ωB97M-V": 24.73, "Hartree–Fock": 30.02, "MP2": 24.24, "CCSD(T)": 25.37, "ZBL": 37.71, "Kr–C": 42.59, "Molière": 58.48}, {"distance_Å": 1.3, "r²SCAN": 14.91, "LDA": 12.19, "PBE0": 15.37, "ωB97M-V": 15.38, "Hartree–Fock": 21.15, "MP2": 15.26, "CCSD(T)": 16.02, "ZBL": 26.72, "Kr–C": 30.09, "Molière": 41.03}, {"distance_Å": 1.4, "r²SCAN": 8.733, "LDA": 6.068, "PBE0": 9.174, "ωB97M-V": 9.151, "Hartree–Fock": 15.16, "MP2": 8.996, "CCSD(T)": 9.751, "ZBL": 19.2, "Kr–C": 21.46, "Molière": 28.95}, {"distance_Å": 1.5, "r²SCAN": 4.59, "LDA": 2.13, "PBE0": 5.155, "ωB97M-V": 5.147, "Hartree–Fock": 10.93, "MP2": 5.962, "CCSD(T)": 5.663, "ZBL": 13.97, "Kr–C": 15.43, "Molière": 20.54}, {"distance_Å": 1.6, "r²SCAN": 1.846, "LDA": -0.329, "PBE0": 2.592, "ωB97M-V": 2.615, "Hartree–Fock": 7.465, "MP2": 3.269, "CCSD(T)": 3.033, "ZBL": 10.29, "Kr–C": 11.16, "Molière": 14.63}, {"distance_Å": 1.8, "r²SCAN": -1.009, "LDA": -2.541, "PBE0": -0.317, "ωB97M-V": 0.083, "Hartree–Fock": 3.226, "MP2": 1.111, "CCSD(T)": 0.445, "ZBL": 5.758, "Kr–C": 5.929, "Molière": 7.512}, {"distance_Å": 2.0, "r²SCAN": -1.962, "LDA": -3.142, "PBE0": -1.396, "ωB97M-V": -0.897, "Hartree–Fock": 1.209, "MP2": -0.131, "CCSD(T)": -0.6, "ZBL": 3.348, "Kr–C": 3.198, "Molière": 3.905}], "closest_approach": {"about": "The turning point of a head-on collision with that energy in the centre-of-mass frame, by interpolating each method's energies.", "values": [{"energy_eV": 1, "distance_Å": {"r²SCAN": 1.642, "LDA": 1.539, "PBE0": 1.686, "ωB97M-V": 1.704, "MP2": 1.812, "CCSD(T)": 1.739, "ZBL": 2.491, "Kr–C": 2.387, "Molière": 2.426}, "formulas'_errors_in_%_of_r²SCAN's_distance": {"ZBL": 51.7, "Kr–C": 45.3, "Molière": 47.7}, "of_the_methods_but_Hartree–Fock": {"spread_in_%_of_r²SCAN's_distance": 16.6, "against_ZBL": "all stop the atoms closer together"}}, {"energy_eV": 3, "distance_Å": {"r²SCAN": 1.552, "LDA": 1.473, "PBE0": 1.581, "ωB97M-V": 1.581, "Hartree–Fock": 1.816, "MP2": 1.616, "CCSD(T)": 1.602, "ZBL": 2.042, "Kr–C": 2.021, "Molière": 2.082}, "formulas'_errors_in_%_of_r²SCAN's_distance": {"ZBL": 31.5, "Kr–C": 30.2, "Molière": 34.1}, "of_the_methods_but_Hartree–Fock": {"spread_in_%_of_r²SCAN's_distance": 9.2, "against_ZBL": "all stop the atoms closer together"}}, {"energy_eV": 10, "distance_Å": {"r²SCAN": 1.376, "LDA": 1.331, "PBE0": 1.384, "ωB97M-V": 1.384, "Hartree–Fock": 1.525, "MP2": 1.379, "CCSD(T)": 1.395, "ZBL": 1.609, "Kr–C": 1.634, "Molière": 1.714}, "formulas'_errors_in_%_of_r²SCAN's_distance": {"ZBL": 17.0, "Kr–C": 18.8, "Molière": 24.5}, "of_the_methods_but_Hartree–Fock": {"spread_in_%_of_r²SCAN's_distance": 4.6, "against_ZBL": "all stop the atoms closer together"}}, {"energy_eV": 30, "distance_Å": {"r²SCAN": 1.151, "LDA": 1.129, "PBE0": 1.156, "ωB97M-V": 1.157, "Hartree–Fock": 1.2, "MP2": 1.139, "CCSD(T)": 1.162, "ZBL": 1.266, "Kr–C": 1.301, "Molière": 1.39}, "formulas'_errors_in_%_of_r²SCAN's_distance": {"ZBL": 10.0, "Kr–C": 13.0, "Molière": 20.7}, "of_the_methods_but_Hartree–Fock": {"spread_in_%_of_r²SCAN's_distance": 2.8, "against_ZBL": "all stop the atoms closer together"}}, {"energy_eV": 100, "distance_Å": {"r²SCAN": 0.897, "LDA": 0.888, "PBE0": 0.898, "ωB97M-V": 0.899, "Hartree–Fock": 0.912, "MP2": 0.894, "CCSD(T)": 0.899, "ZBL": 0.939, "Kr–C": 0.969, "Molière": 1.052}, "formulas'_errors_in_%_of_r²SCAN's_distance": {"ZBL": 4.7, "Kr–C": 8.0, "Molière": 17.3}, "of_the_methods_but_Hartree–Fock": {"spread_in_%_of_r²SCAN's_distance": 1.2, "against_ZBL": "all stop the atoms closer together"}}, {"energy_eV": 300, "distance_Å": {"r²SCAN": 0.684, "LDA": 0.68, "PBE0": 0.683, "ωB97M-V": 0.684, "Hartree–Fock": 0.689, "MP2": 0.684, "CCSD(T)": 0.685, "ZBL": 0.685, "Kr–C": 0.707, "Molière": 0.768}, "formulas'_errors_in_%_of_r²SCAN's_distance": {"ZBL": 0.3, "Kr–C": 3.5, "Molière": 12.3}, "of_the_methods_but_Hartree–Fock": {"spread_in_%_of_r²SCAN's_distance": 0.6, "against_ZBL": "all stop the atoms closer together"}}, {"energy_eV": 1000, "distance_Å": {"r²SCAN": 0.4571, "LDA": 0.4558, "PBE0": 0.457, "ωB97M-V": 0.4572, "Hartree–Fock": 0.4585, "MP2": 0.4572, "CCSD(T)": 0.4574, "ZBL": 0.4585, "Kr–C": 0.4729, "Molière": 0.4965}, "formulas'_errors_in_%_of_r²SCAN's_distance": {"ZBL": 0.3, "Kr–C": 3.5, "Molière": 8.6}, "of_the_methods_but_Hartree–Fock": {"spread_in_%_of_r²SCAN's_distance": 0.4, "against_ZBL": "all stop the atoms closer together"}}, {"energy_eV": 3000, "distance_Å": {"r²SCAN": 0.3015, "LDA": 0.301, "PBE0": 0.3014, "ωB97M-V": 0.3015, "Hartree–Fock": 0.3018, "MP2": 0.3015, "CCSD(T)": 0.3015, "ZBL": 0.2984, "Kr–C": 0.3052, "Molière": 0.3062}, "formulas'_errors_in_%_of_r²SCAN's_distance": {"ZBL": -1.0, "Kr–C": 1.2, "Molière": 1.6}, "of_the_methods_but_Hartree–Fock": {"spread_in_%_of_r²SCAN's_distance": 0.2, "against_ZBL": "all stop the atoms farther apart"}}]}, "momentum_transfer_cross_section": {"about": "The classical scattering integral of 1 − cos θ over the impact area, at that energy in the centre-of-mass frame, by our own quadrature. A calculated curve counts only where it's positive, so the pair's attraction is left out. The nuclear stopping is the energy that the moving atom loses to one at rest, integrated over the impact area, and so is that area times half its loss in a head-on collision. It's for the elements' mean masses, and leaves out electronic stopping.", "values": [{"energy_eV": 100, "area_Å²": {"r²SCAN": 2.98, "LDA": 2.91, "PBE0": 2.99, "ωB97M-V": 2.99, "MP2": 2.91, "CCSD(T)": 3.0, "ZBL": 3.35, "Kr–C": 3.56, "Molière": 4.17}, "formulas'_errors_in_%_of_r²SCAN's_area": {"ZBL": 12.5, "Kr–C": 19.8, "Molière": 40.0}, "nuclear_stopping": {"P on Mn": {"energy_in_the_laboratory_eV": 156, "eV_Å²": {"r²SCAN": 215.0, "ZBL": 241.0}}, "Mn on P": {"energy_in_the_laboratory_eV": 277, "eV_Å²": {"r²SCAN": 381.0, "ZBL": 428.0}}}}, {"energy_eV": 300, "area_Å²": {"r²SCAN": 1.8, "LDA": 1.78, "PBE0": 1.8, "ωB97M-V": 1.8, "MP2": 1.79, "CCSD(T)": 1.8, "ZBL": 1.85, "Kr–C": 1.97, "Molière": 2.34}, "formulas'_errors_in_%_of_r²SCAN's_area": {"ZBL": 3.0, "Kr–C": 9.8, "Molière": 30.3}, "nuclear_stopping": {"P on Mn": {"energy_in_the_laboratory_eV": 469, "eV_Å²": {"r²SCAN": 388.0, "ZBL": 400.0}}, "Mn on P": {"energy_in_the_laboratory_eV": 832, "eV_Å²": {"r²SCAN": 689.0, "ZBL": 710.0}}}}, {"energy_eV": 1000, "area_Å²": {"r²SCAN": 0.869, "LDA": 0.864, "PBE0": 0.869, "ωB97M-V": 0.87, "MP2": 0.87, "CCSD(T)": 0.871, "ZBL": 0.87, "Kr–C": 0.928, "Molière": 1.06}, "formulas'_errors_in_%_of_r²SCAN's_area": {"ZBL": 0.1, "Kr–C": 6.7, "Molière": 22.1}, "nuclear_stopping": {"P on Mn": {"energy_in_the_laboratory_eV": 1564, "eV_Å²": {"r²SCAN": 627.0, "ZBL": 628.0}}, "Mn on P": {"energy_in_the_laboratory_eV": 2774, "eV_Å²": {"r²SCAN": 1110.0, "ZBL": 1110.0}}}}, {"energy_eV": 3000, "area_Å²": {"r²SCAN": 0.395, "LDA": 0.394, "PBE0": 0.395, "ωB97M-V": 0.395, "MP2": 0.395, "CCSD(T)": 0.395, "ZBL": 0.392, "Kr–C": 0.414, "Molière": 0.437}, "formulas'_errors_in_%_of_r²SCAN's_area": {"ZBL": -0.9, "Kr–C": 4.7, "Molière": 10.6}, "nuclear_stopping": {"P on Mn": {"energy_in_the_laboratory_eV": 4691, "eV_Å²": {"r²SCAN": 855.0, "ZBL": 847.0}}, "Mn on P": {"energy_in_the_laboratory_eV": 8321, "eV_Å²": {"r²SCAN": 1520.0, "ZBL": 1500.0}}}}]}, "electronic_states": {"about": "In r²SCAN. The screening is the energy as a share of the bare nuclei's repulsion. The spin is the excess of electrons with one spin over those with the other, or 2S. Where S² is well over S(S + 1), the determinant mixes several spin states, and its spin needn't be the true ground state's. Other methods' spins are given where their lowest configuration's differs. A dipole is positive if the second atom's end is. The next configuration's energy is over the lowest's, and is given only where one that was run lies within 1 eV. It has to differ in its numbers of σ, π, δ or φ electrons, or of doubly filled orbitals.", "values": [{"distance_Å": 0.2, "screening": 0.268, "electrons": "18 σ, 18 π, 4 δ", "spin": 2, "S²": 2.01, "highest_filled_level_eV": -5.27, "dipole_D": -3.91, "starts_tried": 9}, {"distance_Å": 0.25, "screening": 0.214, "electrons": "20 σ, 16 π, 4 δ", "spin": 0, "S²": 0.0, "highest_filled_level_eV": -3.01, "dipole_D": -0.8, "starts_tried": 8}, {"distance_Å": 0.3, "screening": 0.169, "electrons": "20 σ, 16 π, 4 δ", "spin": 0, "S²": 0.0, "highest_filled_level_eV": -5.3, "dipole_D": -1.28, "starts_tried": 7}, {"distance_Å": 0.35, "screening": 0.133, "electrons": "20 σ, 16 π, 4 δ", "spin": 0, "S²": 0.0, "highest_filled_level_eV": -5.28, "dipole_D": -1.06, "starts_tried": 6}, {"distance_Å": 0.4, "screening": 0.107, "electrons": "20 σ, 16 π, 4 δ", "spin": 0, "S²": 0.0, "highest_filled_level_eV": -5.17, "dipole_D": -1.07, "starts_tried": 8}, {"distance_Å": 0.45, "screening": 0.0871, "electrons": "19 σ, 17 π, 4 δ", "spin": 2, "S²": 2.01, "highest_filled_level_eV": -4.05, "dipole_D": 0.69, "starts_tried": 11}, {"distance_Å": 0.5, "screening": 0.0716, "electrons": "18 σ, 18 π, 4 δ", "spin": 2, "S²": 2.01, "highest_filled_level_eV": -3.63, "dipole_D": 4.09, "next_configuration_eV": 0.88, "starts_tried": 11}, {"distance_Å": 0.6, "screening": 0.0502, "electrons": "18 σ, 18 π, 4 δ", "spin": 2, "S²": 2.01, "highest_filled_level_eV": -5.2, "dipole_D": 2.55, "starts_tried": 10}, {"distance_Å": 0.7, "screening": 0.0359, "electrons": "18 σ, 18 π, 4 δ", "spin": 2, "S²": 2.01, "highest_filled_level_eV": -5.49, "dipole_D": 1.72, "starts_tried": 11}, {"distance_Å": 0.8, "screening": 0.0245, "electrons": "19 σ, 17 π, 4 δ", "spin": 2, "S²": 2.01, "highest_filled_level_eV": -4.41, "dipole_D": 1.98, "next_configuration_eV": 0.35, "starts_tried": 20}, {"distance_Å": 0.9, "screening": 0.0164, "electrons": "20 σ, 16 π, 4 δ", "spin": 0, "S²": 0.0, "highest_filled_level_eV": -3.85, "dipole_D": 2.83, "spin_in_other_methods": {"Hartree–Fock": 4}, "next_configuration_eV": 0.28, "starts_tried": 22}, {"distance_Å": 1.0, "screening": 0.0111, "electrons": "20 σ, 16 π, 4 δ", "spin": 0, "S²": 0.0, "highest_filled_level_eV": -3.1, "dipole_D": 2.26, "spin_in_other_methods": {"PBE0": 2, "Hartree–Fock": 6}, "next_configuration_eV": 0.08, "starts_tried": 22}, {"distance_Å": 1.1, "screening": 0.00771, "electrons": "21 σ, 16 π, 3 δ", "spin": 2, "S²": 2.01, "highest_filled_level_eV": -3.67, "dipole_D": -1.44, "spin_in_other_methods": {"LDA": 0, "Hartree–Fock": 6, "MP2": 0}, "next_configuration_eV": 0.05, "starts_tried": 27}, {"distance_Å": 1.2, "screening": 0.00534, "electrons": "21 σ, 16 π, 3 δ", "spin": 2, "S²": 2.01, "highest_filled_level_eV": -3.63, "dipole_D": -0.37, "spin_in_other_methods": {"PBE0": 4, "ωB97M-V": 4, "Hartree–Fock": 6, "CCSD(T)": 4}, "next_configuration_eV": 0.09, "starts_tried": 39}, {"distance_Å": 1.3, "screening": 0.00359, "electrons": "21 σ, 17 π, 2 δ", "spin": 4, "S²": 6.03, "highest_filled_level_eV": -3.89, "dipole_D": 0.78, "spin_in_other_methods": {"LDA": 2, "ωB97M-V": 2, "Hartree–Fock": 6, "MP2": 0, "CCSD(T)": 2}, "next_configuration_eV": 0.1, "starts_tried": 37}, {"distance_Å": 1.4, "screening": 0.00226, "electrons": "22 σ, 16 π, 2 δ", "spin": 2, "S²": 2.08, "highest_filled_level_eV": -4.29, "dipole_D": 0.57, "spin_in_other_methods": {"Hartree–Fock": 4, "MP2": 0}, "next_configuration_eV": 0.01, "starts_tried": 32}, {"distance_Å": 1.5, "screening": 0.00128, "electrons": "21 σ, 17 π, 2 δ", "spin": 4, "S²": 6.08, "highest_filled_level_eV": -4.07, "dipole_D": 1.84, "spin_in_other_methods": {"LDA": 2, "PBE0": 2, "ωB97M-V": 2, "Hartree–Fock": 6, "MP2": 2, "CCSD(T)": 2}, "next_configuration_eV": 0.06, "starts_tried": 32}, {"distance_Å": 1.6, "screening": 0.000547, "electrons": "21 σ, 17 π, 2 δ", "spin": 4, "S²": 6.14, "highest_filled_level_eV": -4.2, "dipole_D": 2.32, "spin_in_other_methods": {"LDA": 2, "PBE0": 2, "ωB97M-V": 2, "MP2": 2, "CCSD(T)": 2}, "next_configuration_eV": 0.2, "starts_tried": 32}, {"distance_Å": 1.8, "screening": -0.000336, "electrons": "21 σ, 17 π, 2 δ", "spin": 4, "S²": 6.42, "highest_filled_level_eV": -4.39, "dipole_D": 3.14, "spin_in_other_methods": {"LDA": 2, "ωB97M-V": 2}, "next_configuration_eV": 0.47, "starts_tried": 29}, {"distance_Å": 2.0, "screening": -0.000727, "electrons": "21 σ, 17 π, 2 δ", "spin": 4, "S²": 6.74, "highest_filled_level_eV": -4.43, "dipole_D": 3.76, "next_configuration_eV": 0.59, "starts_tried": 31}]}, "convergence_with_the_basis": [{"distance_Å": 0.3, "r²SCAN_eV": {"double_zeta": 3068.2, "triple_zeta": 3037.0, "quadruple_zeta": 3034.7}, "triple_over_quadruple_in_%": 0.1}, {"distance_Å": 0.7, "r²SCAN_eV": {"double_zeta": 280.5, "triple_zeta": 276.6, "quadruple_zeta": 276.2}, "triple_over_quadruple_in_%": 0.1}, {"distance_Å": 1.2, "r²SCAN_eV": {"double_zeta": 24.49, "triple_zeta": 24.02, "quadruple_zeta": 23.97}, "triple_over_quadruple_in_%": 0.2}, {"distance_Å": 1.6, "r²SCAN_eV": {"double_zeta": 1.956, "triple_zeta": 1.846, "quadruple_zeta": 1.826}, "triple_over_quadruple_in_%": 1.1}], "against_VASP": {"about": "How close VASP's PAW files can come. These are other runs than those above: r²SCAN without spin and with Fermi smearing of 0.3 eV, for the pair and its atoms, so that both codes treat spin and occupations alike. The values are free energies. VASP had its PBE-made files, a cubic box of 11 Å and the stated cutoff. Its error is against PySCF with all electrons, and includes those of its frozen cores, its overlapping spheres, its cutoff and its box, and that of PySCF's basis. The box's reached 3.5% in tests with Cs, at 3 eV. VASP's error is given as a percentage only where the all-electron repulsion is over 3 eV. A null is a run that didn't converge or finish, as VASP's may not where its spheres overlap far.", "values": [{"distance_Å": 0.8, "all_electrons_eV": 159.7, "VASP_eV": {"P and Mn at 400 eV": 57.39, "P and Mn_pv at 400 eV": 83.87, "P_h and Mn_sv_GW at 900 eV": 103.3}, "error_in_%": {"P and Mn at 400 eV": -64.1, "P and Mn_pv at 400 eV": -47.5, "P_h and Mn_sv_GW at 900 eV": -35.3}}, {"distance_Å": 0.9, "all_electrons_eV": 92.3, "VASP_eV": {"P and Mn at 400 eV": 38.24, "P and Mn_pv at 400 eV": 52.59, "P_h and Mn_sv_GW at 900 eV": 67.49}, "error_in_%": {"P and Mn at 400 eV": -58.6, "P and Mn_pv at 400 eV": -43.0, "P_h and Mn_sv_GW at 900 eV": -26.9}}, {"distance_Å": 1.0, "all_electrons_eV": 53.75, "VASP_eV": {"P and Mn at 400 eV": 26.5, "P and Mn_pv at 400 eV": 34.48, "P_h and Mn_sv_GW at 900 eV": 44.27}, "error_in_%": {"P and Mn at 400 eV": -50.7, "P and Mn_pv at 400 eV": -35.8, "P_h and Mn_sv_GW at 900 eV": -17.6}}, {"distance_Å": 1.1, "all_electrons_eV": 31.71, "VASP_eV": {"P and Mn at 400 eV": 18.66, "P and Mn_pv at 400 eV": 23.08, "P_h and Mn_sv_GW at 900 eV": 28.51}, "error_in_%": {"P and Mn at 400 eV": -41.1, "P and Mn_pv at 400 eV": -27.2, "P_h and Mn_sv_GW at 900 eV": -10.1}}, {"distance_Å": 1.2, "all_electrons_eV": 18.26, "VASP_eV": {"P and Mn at 400 eV": 12.55, "P and Mn_pv at 400 eV": 14.92, "P_h and Mn_sv_GW at 900 eV": 17.32}, "error_in_%": {"P and Mn at 400 eV": -31.3, "P and Mn_pv at 400 eV": -18.3, "P_h and Mn_sv_GW at 900 eV": -5.2}}, {"distance_Å": 1.3, "all_electrons_eV": 9.265, "VASP_eV": {"P and Mn at 400 eV": 7.238, "P and Mn_pv at 400 eV": 8.414, "P_h and Mn_sv_GW at 900 eV": 9.064}, "error_in_%": {"P and Mn at 400 eV": -21.9, "P and Mn_pv at 400 eV": -9.2, "P_h and Mn_sv_GW at 900 eV": -2.2}}, {"distance_Å": 1.4, "all_electrons_eV": 3.26, "VASP_eV": {"P and Mn at 400 eV": 2.763, "P and Mn_pv at 400 eV": 3.28, "P_h and Mn_sv_GW at 900 eV": 3.222}, "error_in_%": {"P and Mn at 400 eV": -15.3, "P and Mn_pv at 400 eV": 0.6, "P_h and Mn_sv_GW at 900 eV": -1.2}}, {"distance_Å": 1.5, "all_electrons_eV": -0.656, "VASP_eV": {"P and Mn at 400 eV": -0.665, "P and Mn_pv at 400 eV": -0.485, "P_h and Mn_sv_GW at 900 eV": -0.667}}, {"distance_Å": 1.6, "all_electrons_eV": -3.118, "VASP_eV": {"P and Mn at 400 eV": -3.034, "P and Mn_pv at 400 eV": -2.997, "P_h and Mn_sv_GW at 900 eV": -3.118}}, {"distance_Å": 1.8, "all_electrons_eV": -5.312, "VASP_eV": {"P and Mn at 400 eV": -5.274, "P and Mn_pv at 400 eV": -5.274, "P_h and Mn_sv_GW at 900 eV": -5.305}}, {"distance_Å": 2.0, "all_electrons_eV": null, "VASP_eV": {"P and Mn at 400 eV": -5.538, "P and Mn_pv at 400 eV": -5.531, "P_h and Mn_sv_GW at 900 eV": -5.541}}]}, "notes_on_the_results": {"doubts": ["CCSD(T) isn't given at 1.1 Å, where its two bases seem to have ended in unlike determinants."]}, "run_times": ["a free atom's levels in PySCF, in r²SCAN and then Hartree–Fock, to choose its frozen core, 2 runs (1 atoms): 3 to 7 s each on 16 vCPUs (AMD EPYC).", "all-electron runs of a free atom in PySCF: a search of its configurations in r²SCAN, and then LDA, PBE0, ωB97M-V, Hartree–Fock, MP2 and CCSD(T), 2 runs (1 atoms): 10 to 53 s each on 16 vCPUs (AMD EPYC).", "all-electron runs of the pair at each distance in PySCF: a search of its configurations in r²SCAN, and then LDA, PBE0, ωB97M-V, Hartree–Fock, MP2 and CCSD(T) (2 atoms): 6,974 s on 16 vCPUs (Intel Xeon).", "a search of the pair's configurations, in all-electron Hartree–Fock in PySCF (2 atoms): 677 s on 16 vCPUs (Intel Xeon).", "all-electron runs of a free atom in PySCF, from each high-spin filling of its s and d orbitals: r²SCAN, LDA, PBE0, ωB97M-V, Hartree–Fock, MP2 and CCSD(T) (1 atoms): 76 s on 16 vCPUs (AMD EPYC).", "all-electron r²SCAN single points without spin in PySCF, of the pair and its atoms (2 atoms): 157 s on 16 vCPUs (AMD EPYC)."]}